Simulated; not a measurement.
{"material": "Au(111) on BaSO₄(001) (baryte structure)", "family": "metal films on oxides and halides", "design": {"metal": "Au(111)", "substrate": "BaSO4(001)"}, "interface": "Au(111) on BaSO₄(001) (baryte structure)", "metal_structure": "fcc", "model": "A clean film on a clean face, at 0 K. It is strained to a common cell with at least six of its atoms to a layer, and never to a smaller one or a multiple of that, even where the two lattices match, so it usually meets the face at many different sites. The work of adhesion is the work to part them, or twice the metal's surface energy if that is less. The contact angle follows from it by the Young–Dupré equation.", "method": "r²SCAN+rVV10 with PAW at 450 eV, in the DFT code. The learned potential PET-MAD searched for the face's reconstruction and the film's placing, and DFT relaxed the lowest that it found, with the ceramic's lower half held and the film's outer layers rigid. There is no dipole correction. Each material's crystal and surface energy, and an insulator's band edges, were calculated once beforehand, and aren't among this design's timed runs.", "check_against_measurements": {"summary": "The work of adhesion was compared with published wetting, mostly read at second hand (Harding 1970, Ogino 1973, Li 1992, Gladkikh 2015, and others). Nearly all is of liquid drops, whose works were divided by 0.78, the median ratio of the liquids' measured tensions to the calculated surface energies. On 46 pairs, changes were 0.73 J/m² off, against 0.84 for predicting none, but changes of substrate alone were no better than predicting none, and Fe, Co and Ni on silica came out about 1 J/m² too low. So the least change is supported only for a change of metal. A single contact angle, fitted to all pairs, does better, at 0.60. Pairs that reacted in the laboratory were left out, though some are allowed here, such as Ti on MgO. The angle was not scored, and the height and the barrier are unchecked. Three pairs that were found later, on Y₂O₃ and BaTiO₃, were missed by 0.4 to 0.6 J/m², and leave those figures nearly as they are. Only 16 of the listed crystals were compared, so the rest are unchecked, as are films of Sb, Bi and compounds.", "properties": {"work of adhesion": {"bar": "missed, with an error in a change of 0.73 J/m² where at most 0.45 was allowed, and 73% of signs right where 80% were needed", "least_change_taken_as_resolved": "0.8 J/m²"}}, "failed": {"a work of adhesion's change between two substrates": "an error in a change of 0.68 J/m², against a bar of 0.45 and 0.60 for predicting no change"}}, "work_of_adhesion_J_per_m2": 0.42, "work_to_part_J_per_m2": 0.42, "work_to_part_before_sides_relax_J_per_m2": 0.44, "work_to_part_by_PET_MAD_J_per_m2": 0.1, "given_back_as_sides_relax_J_per_m2": {"film": 0.0, "ceramic": 0.01}, "contact_angle_degrees": 131, "metal_surface_energy_J_per_m2": 1.22, "ceramic_surface_energy_mean_of_both_faces_J_per_m2": 0.53, "first_layer_above_highest_ceramic_atom_angstrom": 2.5, "first_layer_to_nearest_ceramic_atom": {"Au–O": {"least_angstrom": 2.64, "mean_angstrom": 3.33, "film_atoms": 13, "film_atoms_near_the_least": 3, "near_means_within_angstrom": 0.35}, "Au–Ba": {"least_angstrom": 3.64, "mean_angstrom": 4.32, "film_atoms": 13, "film_atoms_near_the_least": 4, "near_means_within_angstrom": 0.35}, "Au–S": {"least_angstrom": 3.57, "mean_angstrom": 4.32, "film_atoms": 13, "film_atoms_near_the_least": 2, "near_means_within_angstrom": 0.35}}, "in_the_top_angstrom_of_a_cell_of_the_bare_face": "3 O, 1 Ba and 1 S", "area_angstrom2": 95.7, "film_principal_strains": [0.0346, -0.0227], "angle_as_laid_between_film_shortest_in_plane_bond_and_face_shortest_repeat_degrees": 13.2, "k_mesh": [3, 3, 1], "electron_barrier_with_HSE06_edges_eV": 4.84, "ceramic_HSE06_gap_on_its_mesh_eV": 8.26, "barrier_range_over_the_middle_atoms_eV": 0.12, "barrier_definition": "The bulk's HSE06 conduction edge, lined up on the electrostatic potential at the slab's middle atoms, less the slab's r²SCAN+rVV10 Fermi level. The range is the span of those atoms' line-ups. That span is between single sites of a thin, relaxed slab, and isn't the mean's error. In 173 test designs the innermost atoms alone moved the mean by at most about 0.25 eV.", "bulk_HSE06_and_r2SCAN_edges_seconds_on_16_CPUs": 94, "crystals": ["BaSO₄ is indexed in Pnma, with a = 8.848 Å, b = 5.408 Å, c = 7.126 Å, as DFT relaxed it. It started from the Crystallography Open Database's entry 8107510, which PET-MAD relaxed first."], "structure_relaxed_by_PET_MAD": {"cell_angstrom": [[-8.848, 5.408, 0.0], [-8.848, -5.408, 0.0], [0.0, 0.0, 34.251]], "elements": ["O", "O", "O", "O", "Ba", "Ba", "O", "O", "O", "O", "S", "S", "S", "S", "O", "O", "O", "O", "Ba", "Ba", "O", "O", "O", "O", "O", "O", "O", "O", "Ba", "Ba", "O", "O", "O", "O", "S", "S", "S", "S", "O", "O", "O", "O", "Ba", "Ba", "O", "O", "O", "O", "O", "O", "O", "O", "Ba", "Ba", "O", "O", "O", "O", "S", "S", "S", "S", "O", "O", "O", "O", "Ba", "Ba", "O", "O", "O", "O", "O", "O", "O", "O", "Ba", "Ba", "O", "O", "O", "O", "S", "S", "S", "S", "O", "O", "O", "O", "Ba", "Ba", "O", "O", "O", "O", "Au", "Au", "Au", "Au", "Au", "Au", "Au", "Au", "Au", "Au", "Au", "Au", "Au", "Au", "Au", "Au", "Au", "Au", "Au", "Au", "Au", "Au", "Au", "Au", "Au", "Au", "Au", "Au", "Au", "Au", "Au", "Au", "Au", "Au", "Au", "Au", "Au", "Au", "Au", "Au", "Au", "Au", "Au", "Au", "Au", "Au", "Au", "Au", "Au", "Au", "Au", "Au"], "positions_angstrom": [[-7.122, 1.111, 5.5], [-7.122, -4.297, 5.5], [-9.556, -4.53, 5.826], [-9.556, 0.878, 5.826], [-14.875, -1.533, 6.414], [-6.027, -1.533, 6.414], [-3.839, 0.068, 6.521], [-12.686, 0.068, 6.521], [-12.533, -2.902, 6.386], [-12.533, 2.506, 6.386], [-8.257, 1.113, 6.445], [-8.257, -4.295, 6.445], [-3.863, 1.338, 7.285], [-12.711, 1.338, 7.285], [-8.02, 0.027, 7.463], [-16.868, 0.027, 7.463], [-8.248, 2.423, 7.187], [-8.248, -2.985, 7.187], [-10.506, -1.332, 7.543], [-10.506, 4.076, 7.543], [-5.173, 1.474, 7.966], [-14.021, 1.474, 7.966], [-2.744, 1.321, 8.265], [-11.592, 1.321, 8.265], [-14.942, -1.347, 9.077], [-6.094, -1.347, 9.077], [-12.517, -1.388, 9.445], [-3.669, -1.388, 9.445], [-7.23, 1.331, 9.808], [-7.23, -4.077, 9.808], [-9.586, -0.136, 10.01], [-0.738, -0.136, 10.01], [-9.555, -2.539, 10.0], [-9.555, 2.868, 10.0], [-13.844, -1.364, 10.074], [-4.996, -1.364, 10.074], [-9.422, -1.339, 10.877], [-9.422, 4.069, 10.877], [-13.977, -0.153, 10.929], [-5.129, -0.153, 10.929], [-5.162, 2.846, 10.94], [-5.162, -2.562, 10.94], [-2.798, 1.37, 11.076], [-11.646, 1.37, 11.076], [-8.092, 4.083, 11.498], [-8.092, -1.325, 11.498], [-10.514, -1.352, 11.875], [-10.514, 4.056, 11.875], [-7.248, 1.386, 12.644], [-7.244, -4.026, 12.64], [-9.662, -4.074, 13.045], [-9.666, 1.328, 13.053], [-14.943, -1.35, 13.424], [-6.095, -1.358, 13.422], [-3.776, 0.172, 13.592], [-12.617, 0.18, 13.606], [-12.576, -2.825, 13.577], [-12.57, 2.591, 13.589], [-8.327, 1.359, 13.655], [-8.324, -4.047, 13.651], [-3.898, 1.386, 14.445], [-12.749, 1.395, 14.457], [-8.143, 0.157, 14.522], [-16.993, 0.159, 14.517], [-8.198, 2.563, 14.532], [-8.19, -2.842, 14.524], [-10.515, -1.302, 14.684], [-10.515, 4.112, 14.69], [-5.225, 1.42, 15.079], [-14.083, 1.43, 15.074], [-2.801, 1.364, 15.444], [-11.663, 1.378, 15.47], [-14.972, -1.292, 16.286], [-6.1, -1.296, 16.304], [-12.544, -1.446, 16.593], [-3.672, -1.406, 16.664], [-7.194, 1.363, 16.988], [-7.192, -4.028, 17.009], [-9.644, -0.015, 17.12], [-0.786, -0.018, 17.098], [-9.472, -2.43, 17.28], [-9.437, 2.989, 17.372], [-13.856, -1.311, 17.268], [-5.004, -1.306, 17.309], [-9.468, -1.16, 18.072], [-9.411, 4.297, 18.097], [-13.883, -0.042, 18.04], [-5.071, -0.044, 18.09], [-5.193, 2.927, 18.17], [-5.184, -2.487, 18.195], [-2.867, 1.53, 18.137], [-11.69, 1.54, 18.174], [-8.114, 4.515, 18.747], [-8.192, -0.994, 18.778], [-10.643, -1.187, 18.98], [-10.556, 4.313, 19.05], [-27.227, 2.119, 21.58], [-29.954, 2.954, 21.585], [-23.798, -1.605, 21.548], [-31.996, 0.884, 21.523], [-26.514, -0.77, 21.581], [-25.84, -3.686, 21.553], [-25.18, 4.213, 21.54], [-29.279, 0.072, 21.597], [-28.579, -2.872, 21.59], [-19.071, -0.34, 21.596], [-31.299, -2.021, 21.534], [-21.805, 0.483, 21.56], [-24.504, 1.323, 21.54], [-26.81, 3.775, 23.978], [-20.691, -0.802, 23.992], [-23.409, 0.029, 23.988], [-22.738, -2.889, 23.996], [-26.126, 0.86, 23.992], [-25.449, -2.056, 23.983], [-33.612, 0.435, 23.974], [-28.854, 1.697, 24.01], [-28.165, -1.222, 23.987], [-27.489, -4.138, 23.988], [-30.895, -0.394, 23.986], [-21.375, 2.116, 23.994], [-24.095, 2.944, 23.974], [-17.54, 0.006, 26.384], [-20.262, 0.838, 26.384], [-22.984, 1.67, 26.384], [-22.304, -1.242, 26.384], [-25.707, 2.502, 26.384], [-25.026, -0.41, 26.384], [-24.345, -3.322, 26.384], [-28.429, 3.334, 26.384], [-27.748, 0.422, 26.384], [-27.068, -2.49, 26.384], [-30.471, 1.254, 26.384], [-29.79, -1.658, 26.384], [-32.513, -0.826, 26.384], [-27.295, 2.086, 28.751], [-30.017, 2.918, 28.751], [-23.892, -1.657, 28.751], [-32.059, 0.838, 28.751], [-26.614, -0.826, 28.751], [-25.934, -3.737, 28.751], [-25.253, 4.166, 28.751], [-29.336, 0.006, 28.751], [-28.656, -2.905, 28.751], [-19.128, -0.41, 28.751], [-31.378, -2.073, 28.751], [-21.85, 0.422, 28.751], [-24.572, 1.254, 28.751]]}, "structure_relaxed_by_DFT": {"cell_angstrom": [[-8.848, 5.408, 0.0], [-8.848, -5.408, 0.0], [0.0, 0.0, 34.251]], "elements": ["O", "O", "O", "O", "Ba", "Ba", "O", "O", "O", "O", "S", "S", "S", "S", "O", "O", "O", "O", "Ba", "Ba", "O", "O", "O", "O", "O", "O", "O", "O", "Ba", "Ba", "O", "O", "O", "O", "S", "S", "S", "S", "O", "O", "O", "O", "Ba", "Ba", "O", "O", "O", "O", "O", "O", "O", "O", "Ba", "Ba", "O", "O", "O", "O", "S", "S", "S", "S", "O", "O", "O", "O", "Ba", "Ba", "O", "O", "O", "O", "O", "O", "O", "O", "Ba", "Ba", "O", "O", "O", "O", "S", "S", "S", "S", "O", "O", "O", "O", "Ba", "Ba", "O", "O", "O", "O", "Au", "Au", "Au", "Au", "Au", "Au", "Au", "Au", "Au", "Au", "Au", "Au", "Au", "Au", "Au", "Au", "Au", "Au", "Au", "Au", "Au", "Au", "Au", "Au", "Au", "Au", "Au", "Au", "Au", "Au", "Au", "Au", "Au", "Au", "Au", "Au", "Au", "Au", "Au", "Au", "Au", "Au", "Au", "Au", "Au", "Au", "Au", "Au", "Au", "Au", "Au", "Au"], "positions_angstrom": [[-7.122, 1.111, 5.5], [-7.122, -4.297, 5.5], [-9.556, -4.53, 5.826], [-9.556, 0.878, 5.826], [-14.875, -1.533, 6.414], [-6.027, -1.533, 6.414], [-3.839, 0.068, 6.521], [-12.686, 0.068, 6.521], [-12.533, -2.902, 6.386], [-12.533, 2.506, 6.386], [-8.257, 1.113, 6.445], [-8.257, -4.295, 6.445], [-3.863, 1.338, 7.285], [-12.711, 1.338, 7.285], [-8.02, 0.027, 7.463], [-16.868, 0.027, 7.463], [-8.248, 2.423, 7.187], [-8.248, -2.985, 7.187], [-10.506, -1.332, 7.543], [-10.506, 4.076, 7.543], [-5.173, 1.474, 7.966], [-14.021, 1.474, 7.966], [-2.744, 1.321, 8.265], [-11.592, 1.321, 8.265], [-14.942, -1.347, 9.077], [-6.094, -1.347, 9.077], [-12.517, -1.388, 9.445], [-3.669, -1.388, 9.445], [-7.23, 1.331, 9.808], [-7.23, -4.077, 9.808], [-9.586, -0.136, 10.01], [-0.738, -0.136, 10.01], [-9.555, -2.539, 10.0], [-9.555, 2.868, 10.0], [-13.844, -1.364, 10.074], [-4.996, -1.364, 10.074], [-9.422, -1.339, 10.877], [-9.422, 4.069, 10.877], [-13.977, -0.153, 10.929], [-5.129, -0.153, 10.929], [-5.162, 2.846, 10.94], [-5.162, -2.562, 10.94], [-2.798, 1.37, 11.076], [-11.646, 1.37, 11.076], [-8.092, 4.083, 11.498], [-8.092, -1.325, 11.498], [-10.514, -1.352, 11.875], [-10.514, 4.056, 11.875], [-7.211, 1.386, 12.642], [-7.21, -4.026, 12.631], [-9.631, -4.071, 13.016], [-9.632, 1.331, 13.029], [-14.917, -1.355, 13.425], [-6.071, -1.355, 13.422], [-3.745, 0.17, 13.59], [-12.588, 0.178, 13.59], [-12.552, -2.83, 13.572], [-12.547, 2.587, 13.574], [-8.298, 1.359, 13.645], [-8.298, -4.048, 13.633], [-3.871, 1.384, 14.444], [-12.722, 1.392, 14.443], [-8.122, 0.157, 14.511], [-16.975, 0.157, 14.499], [-8.173, 2.561, 14.523], [-8.168, -2.846, 14.51], [-10.494, -1.306, 14.695], [-10.496, 4.104, 14.705], [-5.198, 1.415, 15.076], [-14.057, 1.423, 15.058], [-2.773, 1.365, 15.44], [-11.637, 1.377, 15.454], [-14.996, -1.3, 16.272], [-6.125, -1.292, 16.283], [-12.567, -1.449, 16.551], [-3.697, -1.422, 16.619], [-7.204, 1.372, 16.995], [-7.192, -4.03, 16.976], [-9.672, 0.002, 17.077], [-0.793, -0.002, 17.073], [-9.471, -2.407, 17.286], [-9.474, 3.004, 17.351], [-13.868, -1.308, 17.243], [-5.019, -1.301, 17.278], [-9.491, -1.12, 18.056], [-9.426, 4.314, 18.076], [-13.891, -0.033, 18.002], [-5.069, -0.033, 18.048], [-5.196, 2.941, 18.157], [-5.204, -2.471, 18.176], [-2.864, 1.55, 18.153], [-11.712, 1.556, 18.177], [-8.123, 4.511, 18.714], [-8.224, -0.918, 18.766], [-10.672, -1.143, 18.95], [-10.566, 4.351, 19.03], [-27.231, 2.088, 21.532], [-29.953, 2.922, 21.562], [-23.795, -1.633, 21.516], [-32.002, 0.861, 21.493], [-26.516, -0.789, 21.544], [-25.859, -3.7, 21.52], [-25.182, 4.188, 21.5], [-29.281, 0.056, 21.562], [-28.587, -2.892, 21.56], [-19.072, -0.354, 21.556], [-31.299, -2.04, 21.499], [-21.808, 0.47, 21.529], [-24.506, 1.303, 21.51], [-26.814, 3.764, 23.885], [-20.697, -0.815, 23.902], [-23.415, 0.016, 23.899], [-22.741, -2.905, 23.91], [-26.124, 0.849, 23.904], [-25.449, -2.066, 23.895], [-33.615, 0.423, 23.886], [-28.85, 1.687, 23.925], [-28.166, -1.23, 23.9], [-27.489, -4.15, 23.907], [-30.901, -0.406, 23.899], [-21.378, 2.107, 23.912], [-24.098, 2.936, 23.889], [-17.541, 0.002, 26.237], [-20.264, 0.834, 26.237], [-22.986, 1.666, 26.237], [-22.305, -1.246, 26.237], [-25.708, 2.498, 26.237], [-25.028, -0.414, 26.237], [-24.347, -3.326, 26.237], [-28.431, 3.33, 26.237], [-27.75, 0.418, 26.237], [-27.07, -2.494, 26.237], [-30.472, 1.25, 26.237], [-29.792, -1.662, 26.237], [-32.514, -0.83, 26.237], [-27.296, 2.082, 28.604], [-30.019, 2.914, 28.604], [-23.893, -1.662, 28.604], [-32.061, 0.834, 28.604], [-26.616, -0.83, 28.604], [-25.935, -3.742, 28.604], [-25.255, 4.162, 28.604], [-29.338, 0.002, 28.604], [-28.658, -2.91, 28.604], [-19.129, -0.414, 28.604], [-31.38, -2.078, 28.604], [-21.852, 0.418, 28.604], [-24.574, 1.25, 28.604]]}, "run_times": ["search of a film's placings with PET-MAD (148 atoms): 121 s on 16 vCPUs (AMD EPYC).", "r²SCAN+rVV10 relaxation of a slab, 5 runs (52 to 148 atoms): 91 to 954 s each on 16 vCPUs (AMD EPYC, Intel Xeon).", "r²SCAN+rVV10 levels of a slab (148 atoms): 219 s on 16 vCPUs (AMD EPYC)."]}